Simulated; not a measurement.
{"formula": "Ba4Ta2O9", "space_group": "P6_3/m", "property": "point defect", "of": {"defect": "O vacancy", "site": ["O", "6h", 0.4738, 0.046, 0.25]}, "method": {"name": "r²SCAN supercell at one k-point, searched from several starting structures in PBEsol, corrected for its size, and set against HSE06's band edges", "program": "VASP 6.6.1, with our DFT code for the band edges and the permittivity, and pydefect 0.10.1 for the correction", "known_error": "Seven anion vacancies' levels were 0.6 eV from measured ones on average; formation energies were 0.5 eV off for Schottky and Frenkel pairs, nearly all in halides, and a like calculation of neutral oxygen vacancies was 0.8 eV off."}, "notes": ["Charges from +2 to −2 were calculated, in a supercell of 90 atoms whose images lie 10.6 Å apart. There, at one mean-value k-point, away from Γ, VASP relaxed twelve defect structures with PBEsol, and then, with r²SCAN, the best at each charge that the defect held. A relaxation stops, often at its first step in the second functional, once it is predicted to gain under 4 meV more in the first or 8 meV in the second, and that gain is counted. One that runs out of steps may have up to 50 meV left. The size correction (after Kumagai and Oba) uses a static permittivity of 13.6 to 18.7 by axis.", "The remaining notes are on the crystal's structure and ground state.", "In a wide-gap oxide of Ti, V, Nb, Ta, Mo or W, the gap in r²SCAN is typically 0 to 15% below the measured edge of absorption, by our tests."], "caution": "Some of these results are doubtful; see the notes after them.", "structure": {"cell": {"a": 6.095, "c": 16.528}, "sites": [["Ba", "2a", 0, 0, 0.25], ["Ba", "2b", 0, 0, 0], ["Ba", "4f", "1/3", "2/3", 0.1336], ["Ta", "4f", "1/3", "2/3", 0.6596], ["O", "6h", 0.4738, 0.046, 0.25], ["O", "12i", 0.1089, 0.3562, 0.6084]], "relaxed_in": "r²SCAN", "starting_structure": "a calculated one from the Materials Project"}, "values": {"host_band_gap_eV": 5.59, "stable_charges": [2, 1, 0, -1], "transition_levels": [{"charges": "+2/+1", "above_valence_band_eV": 3.18, "below_conduction_band_eV": 2.41}, {"charges": "+1/0", "above_valence_band_eV": 3.78, "below_conduction_band_eV": 1.81}, {"charges": "0/-1", "above_valence_band_eV": 5.18, "below_conduction_band_eV": 0.41}], "formation_energy_with_fermi_level_at_valence_band_top_eV": {"+2": -6.17, "+1": -2.99, "0": 0.79, "-1": 5.97, "-2": 11.9}, "formation_energy_with_fermi_level_in_mid_gap_eV": -0.58, "growth_for_these_energies": {"favours_the_defect": "most", "chemical_potentials_from_elements_at_0_K_eV": {"O": -5.28}, "in_equilibrium_with": ["elemental Ta", "solid BaO from the Materials Project"]}, "opposite_growth": {"chemical_potentials_from_elements_at_0_K_eV": {"O": -1.1}, "in_equilibrium_with": ["O₂ gas at 1000 K and 1 bar"], "adds_to_formation_energy_eV": 4.18}, "unpaired_electrons": {"+2": 0, "+1": 1, "0": 0, "-1": 1}, "capture_of_a_carrier": {"charge_before": 1, "captures": "hole", "zero_phonon_line_eV": 3.18, "relaxation_energy_eV": 1.2, "mean_phonon_energy_meV": 49, "huang_rhys_factor": 24.4, "classical_barrier_to_nonradiative_capture_eV": 0.82, "emission_peak_if_radiative_eV": 1.98, "emission_width_at_300_K_eV": 0.66}}, "ground_state": {"method": "r²SCAN", "program": "our DFT code", "energy_above_hull_meV_per_atom": 0, "magnetic_order": "none"}, "notes_on_the_results": {"notes": ["From another starting structure this defect rearranged the whole cell, so a lower form exists, its energies are upper limits, and its levels may be wrong.", "Aligned by the mean electrostatic potential, HSE06's valence-band top lies 0.73 eV below r²SCAN's, and its conduction-band bottom 0.30 eV above r²SCAN's, whose gap is 4.55 eV with the supercell's settings. These values leave out spin–orbit coupling, which hardly changes the ground state's gap. Unless it is said below, a deep level stays put while those edges move, so its depth changes by that edge's shift.", "At a charge of +2, its 2 nearest Ta (at first 2.15 Å away) move about 0.1 Å outwards. At a charge of +1, with one unpaired electron and 52% of the atoms' spin on two Ta and one O, its 2 nearest Ta (at first 2.15 Å away) move by under 0.05 Å on average. At a charge of 0, its 2 nearest Ta (at first 2.15 Å away) move about 0.05 Å inwards. At a charge of −1, with one unpaired electron and 68% of the atoms' spin on two Ta and two Ba, its 2 nearest Ta (at first 2.15 Å away) move about 0.05 Å inwards.", "At a charge of +1 the defect can capture a hole from the valence-band top, which frees 3.18 eV. The atoms then move, by 5.0 amu^½ Å in mass-weighted distance, and give 1.20 eV to phonons, so the emission peaks at 1.98 eV. Of that relaxation, 0.23 eV is the correction for the cell's size, mostly for the ions' polarisation beyond it. The motion and its forces are only those within the cell. By the forces that set off that motion, the phonons' mean energy is 49 meV, and so the Huang–Rhys factor is 24. That makes the band 0.57 eV wide at half its height in the cold, and 0.66 eV at 300 K. The two states' parabolas cross 0.82 eV up, which is the classical barrier to capture without light. Any error in HSE06's gap passes into these energies. Stiff modes rule the phonons' mean energy, so the Huang–Rhys factor is a lower bound. The hole is taken from its band's edge, though by this method it first traps itself in this crystal, by 0.89 eV, which would lower the zero-phonon line by as much. In our tests in GaN, this method's emission peaks were 0.15 to 0.9 eV too low.", "It didn't settle on every site, so a lower one may have been missed.", "O₂ is taken as no richer than at 1000 K and 1 bar, and all else is at 0 K. With the Fermi level less than 3.08 eV above the valence-band top its energy is below zero, so it would form until it had pushed the Fermi level back.", "At a charge of −2, where it isn't stable, the last carriers may be the band's own, which only so small a cell holds near the defect. By this method, the last electron at a charge of −1 is bound hardly more deeply, if at all, than one that traps itself in the perfect crystal, which gains 0.61 eV with its self-interaction avoided. So it may belong or pass to the host, and that charge may not be stable. In such a compound of Ta, HSE06's gap may be too wide as well as too narrow, and the levels' depths err with it. The edges' error also passes into the formation energies of charged states, and of those with a shallow or localised carrier.", "The remaining notes are on the crystal's structure and ground state.", "The crystal's relaxation began in space group P2_1/c with 60 atoms in the primitive cell, and ended within 0.03 Å of the higher symmetry of space group P6_3/m."]}, "run_times": {"this_property": ["Our DFT code, HSE06 single point with band energies (30 atoms, 18 k-points, bands at 1 k-point): 2.2 min on 16 vCPUs (AMD EPYC).", "Our DFT code, r²SCAN single point with band energies (30 atoms, 50 k-points, bands at 4 k-points): 20 s on 4 vCPUs (AMD EPYC).", "Our DFT code, r²SCAN DFPT Γ-point phonons, permittivity and Born charges with their ground state (30 atoms, 32 k-points, further k-points of its own for the field's response): 2.1 min on 16 vCPUs (AMD EPYC).", "pydefect, finite-size charge corrections, 16 runs: 2 to 3 s each on 4 vCPUs, summing to 38 s.", "Its runs, timed or not, include those on the perfect crystal, and any on an element, but not those behind its hull of competing phases."]}}